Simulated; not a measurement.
{"formula": "Ba8Pd5Au", "space_group": "I-4", "property": "orbital make-up of the electronic states", "method": {"name": "r²SCAN, with Löwdin's projections of the states", "program": "our DFT code", "known_error": "In our tests on 61 crystals, our DFT code and VASP agreed within 0.05 eV on a centre and 1 point on a share nine times in ten, but another choice of orbitals often changes a share by 10 to 60% of itself, and typically moves a centre by 0.1 eV, or by 0.3 for an early metal's d and 0.7 for a metal's p."}, "notes": ["Our DFT code projects the states on free atoms' orbitals, made orthogonal by Löwdin's method, and our own script averages over energy, so counts and shares are approximate.", "A shell's centre is the mean energy of the middle 80% of its filled states, over all its element's atoms, and its marks are the means around their 10% and 90% points. Its count includes its share of the bonds, so a formally empty shell has one too.", "Energies are from the Fermi level, and states are counted down to −12 eV, or −17 for Ba 5p. A shell may have gaps between its marks, so its centre is a mean and needn't be a level. Weight in a distant band can pull a mark far out, and the centre too.", "Densities of states are of both spins, and are converged to about 5%, except beside narrow peaks and in dips. Those at the Fermi level are averaged over about 0.1 eV, so beside a steep edge they take in its tail.", "The rest of the states lies in shells that aren't named, such as most elements' outer s, or in no orbital, as between the atoms. Most metals' empty p shells aren't projected on, so their neighbours' counts and shares take in part of that weight.", "The empty d shell of Ba is projected on for the shares, and not for the counts.", "The d shell of Ba is wide enough to take in part of the neighbours' states, so its weight at the Fermi level can be too high.", "These states are calculated without spin–orbit coupling, which would split Au 5d and Ba 5p."], "values": {"filled_shells": {"Ba 5p": {"electrons_per_atom": 6.0, "centre_eV": -14.13, "lower_mark_eV": -14.5, "upper_mark_eV": -13.9}, "Pd 4d": {"electrons_per_atom": 9.7, "centre_eV": -2.66, "lower_mark_eV": -2.9, "upper_mark_eV": -2.4}, "Au 5d": {"electrons_per_atom": 9.8, "centre_eV": -4.71, "lower_mark_eV": -4.8, "upper_mark_eV": -4.6}}, "states_at_the_fermi_level_per_eV_per_atom": 0.66, "mean_states_per_eV_per_atom_in_ranges_from_the_fermi_level": {"−1.5 to 0 eV": 0.29, "−0.3 to 0 eV": 0.47, "0 to 0.3 eV": 0.64, "0 to 1.5 eV": 0.94}, "shares_at_the_fermi_level_percent": {"Ba 5d": 66, "Pd 4d": 4, "the rest": 30}, "states_at_the_fermi_level_per_eV_per_atom_of_its_element": {"Ba 5d": 0.76, "Pd 4d": 0.073, "Au 5d": 0.031}}, "structure": {"cell": {"a": 9.887, "c": 9.804}, "sites": [["Ba", "8g", 0.0601, 0.3097, 0.9349], ["Ba", "8g", 0.0653, 0.1825, 0.3158], ["Pd", "2a", 0, 0, 0], ["Pd", "8g", 0.1277, 0.2482, 0.6259], ["Au", "2c", 0, 0.5, 0.25]], "relaxed_in": "r²SCAN", "starting_structure": "a calculated one from the Alexandria database"}, "ground_state": {"method": "r²SCAN", "program": "our DFT code", "energy_above_hull_meV_per_atom": 17, "magnetic_order": "none"}, "notes_on_the_results": {"notes": ["Within 1.5 eV of the Fermi level the density of states, per eV and atom and averaged over about 0.1 eV, is highest (1.47) at +1.30 eV. Unaveraged, it is under 0.002, as in a gap or a very light band, from about −1.22 to −0.67 eV."]}, "run_times": {"this_property": ["Our DFT code, r²SCAN single point with density of states, 2 runs (14 atoms, 5×5×5 k-mesh, 10×10×10 k-mesh for the density of states): 76 s to 5.9 min each on 16 vCPUs.", "Of these, the runs added for the analysis of the shells (methods run: r²SCAN) used 94 vCPU-minutes.", "Of these, the runs added for the analysis of the Fermi level (methods run: r²SCAN) used 20 vCPU-minutes.", "A calculation may also rest on runs that weren't added for it."]}}